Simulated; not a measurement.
{"formula": "Ag2GaAlO4", "space_group": "I-4", "property": "large polarons", "method": {"name": "r²SCAN, by Fröhlich's model and Feynman's solution of it, from the band masses, the Born charges and the vibrations at Γ", "program": "dft", "known_error": "In our tests on six simple semiconductors and halides, the electrons' coupling lay within 20% of the value that follows from measurements in five (listed by Devreese, arXiv:cond-mat/0004497) and was half of it in CuCl (whose measured phonon we took from memory), and holes, edges of d or f bands and compounds of Pb, Bi or Po weren't tested."}, "notes": ["Masses are in electron masses, at the polar phonons' energy from each band edge, and α is the Fröhlich coupling. The model leaves out short-range forces, which can trap a carrier whatever its α.", "Here k is in the reciprocal vectors of the cell that is given.", "The remaining notes are on the crystal's structure and ground state.", "r²SCAN puts Cu's and Ag's filled d levels too high, so such a compound's gap is typically 0.8 to 1.5 eV too narrow, and can close."], "caution": "Some of these results are doubtful; see the notes after them.", "values": {"electron_frohlich_coupling": 1.46, "electron_polaron_binding_meV": 65, "electron_polaron_mass_m_e": 0.4, "hole_frohlich_coupling": 5.8, "hole_polaron_binding_meV": null, "hole_polaron_mass_m_e": null, "mean_longitudinal_polar_phonon_meV": 44}, "structure": {"cell": {"a": 5.042, "c": 8.234}, "sites": [["Ag", "2a", 0, 0, 0], ["Ag", "2c", 0, 0.5, 0.25], ["Ga", "2b", 0, 0, 0.5], ["Al", "2d", 0, 0.5, 0.75], ["O", "8g", 0.1529, 0.2563, 0.6285]], "relaxed_in": "r²SCAN", "starting_structure": "a calculated one from the Alexandria database"}, "ground_state": {"method": "r²SCAN", "program": "dft", "energy_above_hull_meV_per_atom": 90, "magnetic_order": "none"}, "notes_on_the_results": {"notes": ["ε∞ is 4.21 and ε₀ is 10.4, and 1/ε∞ − 1/ε₀, as a mean over directions, is 0.139. The longitudinal polar modes that screen most lie between 10 and 102 meV. One mean stands for them only roughly.", "Electrons, at Γ: the conductivity mass is 0.31, and α uses ⟨√m⟩² = 0.30. Summed over the polar modes, α is 1.46, and with a mean phonon of 44 meV the length √(ħ/2mω) is 17.0 Å. The polaron is bound by 65.0 meV, and its mass is 0.40.", "Holes, at a point near k = (0.53, 0.02, 0): the conductivity mass is 3.3, and α uses ⟨√m⟩² = 4.1. Summed over the polar modes, α is 5.80, and with a mean phonon of 42 meV the length √(ħ/2mω) is 4.7 Å. The polaron is bound by 268 meV, and its mass is 42. With the band's anisotropy, the coupling adds to the polaron's mass, to first order, as α = 8.01 would in a round band. By direction and band, the masses run from about 1.4 to 49 or more, so one mass stands for them only roughly. The polaron's binding and mass count as no value, since so strongly coupled a carrier may well trap itself and hop, which a large polaron's model doesn't describe. Many carriers would lie further from the edge than the band was followed, so the conductivity mass and the polaron's mass are rough.", "Each band within 0.12 eV of an edge is calculated out to 0.4 Å⁻¹ from it, and interpolated smoothly between the calculated directions. The conductivity mass is from the carriers' mean squared speed in those bands, by Boltzmann's weights. Their kT is set to two fifths of the phonons' energy, so that a parabolic band's current would be carried at that energy.", "For the coupling and the range of masses, a band is taken as a parabola in each direction, which understates α and the polaron's mass where it flattens further out. Where it doesn't reach the phonons' energy, the parabola is fitted where it comes nearest to that, and is rough. In the coupling, a split-off band counts by its Boltzmann factor at 300 K, or is left out if it's over 0.04 eV away and flat in some direction. A polaron's mass is the conductivity mass times the factor that Feynman's whole solution gives for the ellipsoid that best fits its band.", "With so narrow a calculated gap, ε∞ and a light band's mass can be far off, and the polarons' values with them."]}, "run_times": {"this_property": ["r²SCAN DFPT Γ-point phonons, permittivity and Born charges with their ground state (8 atoms, 6×6×6 k-mesh, further k-points of its own for the field's response): 46 s on 16 vCPUs (AMD EPYC).", "r²SCAN single point with band energies, 3 runs (8 atoms, 6×6×6 k-mesh): from 7 s (bands at 1 k-point) to 16 s (bands at 197 k-points) on 4 vCPUs (AMD EPYC), summing to 34 s.", "Together these used 15 vCPU-minutes."]}}